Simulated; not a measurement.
{"formula": "CsPbPO4", "space_group": "Pnma", "property": "effective masses", "method": {"name": "r²SCAN without spin–orbit coupling or phonons, as the bare bands' conductivity masses, averaged over each edge's carriers at 300 K", "program": "The DFT code and BoltzTraP2 26.3.1", "known_error": "Without spin–orbit coupling, masses in compounds of Tl, Pb, Bi, Po or At can be far off, and in our tests on two lead chalcogenides were about four times the measured ones or more."}, "notes": ["A carrier's mass is the harmonic mean over directions.", "The distance to the next band is the least at one k-point, among the states within 0.1 eV of the edge.", "Spin–orbit coupling on its heavy atoms can change the masses markedly.", "Values are capped at 50 mₑ. A heavier mass is only rough, and the interpolation's noise can make it far too light.", "Coordinates of k are in the reciprocal axes of the conventional cell.", "The remaining notes are on the crystal's structure and ground state.", "The gap in r²SCAN is typically 20 to 30% too narrow, by our tests.", "With spin–orbit coupling a gap in r²SCAN is usually too narrow, so it needn't be nearer the real one than the gap without."], "structure": {"cell": {"a": 9.956, "b": 5.672, "c": 9.092}, "sites": [["Cs", "4c", 0.0235, 0.25, 0.1492], ["Pb", "4c", 0.1582, 0.25, 0.593], ["P", "4c", 0.3336, 0.25, 0.9129], ["O", "4c", 0.3981, 0.25, 0.7599], ["O", "4c", 0.4432, 0.25, 0.0351], ["O", "8d", 0.2448, 0.0267, 0.9336]], "relaxed_in": "r²SCAN", "starting_structure": "a calculated one from the Materials Project"}, "values": {"electron_mass_mₑ": 1.1, "electron_masses_by_direction_mₑ": {"along b": 0.78, "along a": 1.4, "along c": 1.6}, "electron_density_of_states_mass_mₑ": 1.8, "effective_density_of_conduction_states_at_300_K_per_cm3": 6.1e+19, "conduction_bottom_at": "near k = (0, 0.31, 0)", "distance_to_the_next_conduction_band_eV": 0.26, "hole_mass_mₑ": 3.0, "hole_masses_by_direction_mₑ": {"along a": 1.5, "along b": 3.3, "along c": "over 50"}, "hole_density_of_states_mass_mₑ": 7.5, "effective_density_of_valence_states_at_300_K_per_cm3": 5.1e+20, "valence_top_at": "zone-boundary point k = (0, 0.5, 0.5)", "distance_to_the_next_valence_band_eV": 0.0}, "ground_state": {"method": "r²SCAN", "program": "dft", "energy_above_hull_meV_per_atom": 0, "magnetic_order": "none"}, "notes_on_the_results": {"notes": ["Holes, whose edge lies at the zone-boundary point k = (0, 0.5, 0.5): 1.46 mₑ along a, 3.31 along b and 58 along c, with a harmonic mean of 2.99. Their density-of-states mass, with all bands and valleys, is 7.46 mₑ. Two bands meet at the edge."]}, "run_times": {"this_property": ["r²SCAN single point with band energies, 6 runs (28 atoms, 24 k-points): from 19 s (bands at 28 k-points) to 66 s (bands at 320 k-points) on 16 vCPUs (AMD EPYC), summing to 3.8 min.", "r²SCAN single point with band energies (28 atoms, 24 k-points, bands at 2 k-points): 19 s on 4 vCPUs (AMD EPYC).", "BoltzTraP2, band interpolation and Boltzmann transport (28 atoms, 14 bands, 477 irreducible k-points): 14 s on 4 vCPUs (AMD EPYC).", "Together these used 64 vCPU-minutes."]}}